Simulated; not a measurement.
{"formula": "NaLa2WO6", "space_group": "P2_1/c", "property": "orbital make-up of the electronic states", "method": {"name": "r²SCAN+U (U = 3 eV on W), with Löwdin's projections of the states", "program": "our DFT code", "known_error": "In our tests on eleven compounds of Cr to Ni, VASP's U, which acts on other orbitals than our DFT code's, gave the d states 1 to 9 points more of the valence edge, in one made the lowest empty state another band's, and moved the d states' centre up by up to 0.4 eV and the anion's p down by up to 0.6 in the five where those were compared, while another choice of orbitals often changes a share by 10 to 60% of itself."}, "notes": ["Our DFT code projects the states on free atoms' orbitals, made orthogonal by Löwdin's method, and our own script averages over energy, so counts and shares are approximate.", "A shell's centre is the mean energy of the middle 80% of its filled states, over all its element's atoms, and its marks are the means around their 10% and 90% points. Its count includes its share of the bonds, so a formally empty shell has one too.", "What a shell has below the lowest energy that is counted, as in the 2s bands of N, O and F, is left out, so its count can be short.", "Energies are from the valence-band top, and states are counted down to −12 eV. A shell may have gaps between its marks, so its centre is a mean and needn't be a level. Weight in a distant band can pull a mark far out, and the centre too.", "The U lowers the filled states of the shell that it acts on and raises the empty ones, so these figures depend on its size.", "The shares of the highest filled and the lowest empty state are means over any states that are degenerate with them. Those within 0.3 eV can differ, since a flatter band nearby can outweigh that state.", "The rest of the states lies in shells that aren't named, such as most elements' outer s, or in no orbital, as between the atoms. Most metals' empty p shells aren't projected on, so their neighbours' counts and shares take in part of that weight.", "The d shell of La is wide enough to take in part of the neighbours' states, so its weight in the filled states can be too high.", "The f shell of La is empty in the free atom, so its count is mixed in from other states, and its weight in the filled states depends much on the projection.", "r²SCAN puts the empty f levels of La too low, so their share of the lowest empty states can be too high.", "These states are calculated without spin–orbit coupling, which would split W 5d.", "The remaining notes are on the crystal's structure and ground state.", "The gap in r²SCAN+U may be too narrow, but a U on Mo or W can also open a gap in a crystal that is really a metal.", "The magnetic orders were compared without spin–orbit coupling, which is strong on W, and can change which is lowest.", "r²SCAN+U can choose the wrong magnetic order, or give one to a crystal that really has none.", "A U can give moments to a compound with one d electron that really has none, as it does the metal SrVO₃, and VO₂, whose ions really pair."], "caution": "The crystal's structure or ground state is in some doubt; see the notes after the results.", "values": {"filled_shells": {"La 5d": {"electrons_per_atom": 1.1, "centre_eV": -4.65, "lower_mark_eV": -6.2, "upper_mark_eV": -3.1}, "La 4f": {"electrons_per_atom": 0.2, "centre_eV": -3.63, "lower_mark_eV": -5.5, "upper_mark_eV": -1.8}, "W 5d": {"electrons_per_atom": 3.2, "centre_eV": -5.3, "lower_mark_eV": -6.5, "upper_mark_eV": -0.6}, "O 2p": {"electrons_per_atom": 4.9, "centre_eV": -4.09, "lower_mark_eV": -6.0, "upper_mark_eV": -2.7}}, "shares_within_0.3_eV_of_the_valence_band_top_percent": {"W 5d": 48, "O 2p": 40, "La 5d": 5, "La 4f": 3, "the rest": 4}, "shares_within_0.3_eV_of_the_conduction_band_bottom_percent": {"W 5d": 64, "O 2p": 20, "La 5d": 7, "La 4f": 6, "the rest": 3}, "shares_of_the_highest_filled_state_percent": {"W 5d": 48, "O 2p": 41, "La 5d": 5, "La 4f": 3, "the rest": 3}, "shares_of_the_lowest_empty_state_percent": {"W 5d": 63, "O 2p": 19, "La 5d": 11, "La 4f": 4, "the rest": 3}}, "structure": {"cell": {"a": 5.694, "b": 5.898, "c": 9.885, "beta": 124.67}, "sites": [["Na", "2a", 0, 0, 0], ["La", "4e", 0.2341, 0.0644, 0.7476], ["W", "2d", 0.5, 0, 0.5], ["O", "4e", 0.1652, 0.1697, 0.453], ["O", "4e", 0.2594, 0.7221, 0.4312], ["O", "4e", 0.3822, 0.0395, 0.2691]], "relaxed_in": "r²SCAN+U (U = 3 eV on W)", "starting_structure": "a calculated one from the Alexandria database"}, "ground_state": {"method": "r²SCAN+U", "program": "our DFT code", "energy_above_hull_meV_per_atom": 8, "magnetic_order": "antiferromagnetic", "kind_of_order_is_decided_in_this_method": false}, "notes_on_the_results": {"notes": ["The remaining notes are on the crystal's structure and ground state.", "The lowest calculated mixture of competing phases rests on the fitted energy of W, with which that metal's compounds are usually off by 0.1 eV for each of its atoms, and seldom by over 0.3. Alloys and other metal-rich compounds of W are left out in r²SCAN+U, and one of them might lower the mixture.", "The magnetic order is undecided, since the lowest states are too close to rank with confidence.", "The gap depends on the order: in r²SCAN+U and on the same k-points, another state, with a net moment of 1.0 μB per formula unit, has a gap that is 0.26 eV narrower.", "The electrons with a U may settle in several states, and this is the lowest that a search found in this cell."]}, "run_times": {"this_property": ["Our DFT code, r²SCAN+U single point with density of states (20 atoms, 75 k-points, 700-point k-mesh for the density of states, spin-polarised): 6.2 min on 16 vCPUs (Intel Xeon)."]}}